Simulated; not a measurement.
{"step": "cyclo[CH(O)CHCHCHCHCH]* + O* → cyclo[CCHCH(O)CHCHCH]* + OH*", "face": "Mo(321)", "about": "Part of a network of reactions for the thermal atomic layer deposition of Mo on itself. The slab was cut from the crystal at rev-vdW-DF2's lattice (a = 3.149 Å), and is 8.2 Å thick, with its lowest 45% of atoms held. It has narrow (110) terraces, between close-packed steps. In rev-vdW-DF2's tests of this slab with Cl, CO and an adatom, a finer k-mesh than the energies' moved an energy of adsorption by up to 0.02 eV (0.9%), a wider cell (where the site was the same) by 0.010 eV (0.5%), and more held layers by 0.007 eV (0.4%), where the percentages are of those energies' mean size.", "method": "Plane-wave PAW DFT in our DFT code. rev-vdW-DF2 made the structures and vibrations, from starts that learned potentials proposed, and r²SCAN+rVV10, optB88-vdW and RPBE are single points on those structures. optB88-vdW is close kin to rev-vdW-DF2, so their agreement shows little, and RPBE has no dispersion, so it binds large fragments too weakly. A star marks what is adsorbed. Each fragment is alone in its cell on a clean face, where a film that grows is crowded and rough. Energies are electronic, with no zero-point energy unless they say so. The slab is Mo66, with its lowest 30 atoms held, in a cell of 1.11 nm² by 25 Å, with a dipole correction. Its k-mesh is 2×2 shifted for structures and 3×3 for energies, which are extrapolated from a Gaussian smearing of 0.2 eV. Each energy had a search for lower electronic states. rev-vdW-DF2's also tested for a magnet, and the other methods have spin only where it found one. Wavenumbers are with the slab held still, so by the reduced mass the stretch of a bond to one of its atoms is too low, by up to about half where that atom is much the lighter. Reactants and products are each at their lowest found, and apart, from runs that aren't among those timed here. Atoms count as bonded within 1.22 times the sum of their covalent radii plus 0.1 Å, and hollows of different stacking aren't told apart.", "search": "The learned potential PET-MAD began 18 scans and 40 guesses with the bonds half made, and refined the lowest, which it also tried at 24 other places. Another learned potential climbed from 32 copies of the lowest tops. DFT tried 3 of the lowest paths, and a lower one may exist. Moves between sites and conformers are taken to be faster than the step. One calculator jumped between all these structures, which is the likely cause of any warning on its trajectory's energy.", "known_errors": ["Against 15 barriers of small molecules on Ru, Rh, Ir and NiAl, derived from measurements (three are those of functionals that match molecular beams, one of them RPBE), the mean absolute error was 0.41 eV (46% of the mean size) in rev-vdW-DF2, 0.50 (55%) in r²SCAN+rVV10, 0.35 (39%) in optB88-vdW and 0.16 (18%) in RPBE. On average rev-vdW-DF2 put the 7 from the gas 0.56 eV (77%) too low, the 5 splittings on the surface 0.29 eV (31%) too low and the 3 recombinations 0.28 eV (22%) too high. In rev-vdW-DF2, 29 differences between them of over 0.2 eV (0.87 on average) were 58% off, and 86% had the right sign. So rev-vdW-DF2 missed our pass mark (0.2 eV and 25%, with differences under 50% off and 85% right in sign). RPBE met it. Trends between faces are barely tested. No measured case had a halogen, a precursor or a large ligand, or was on Mo or a silicide.", "A random 162 steps were searched again on PET-MAD alone, about three times as hard and from another seed. In rev-vdW-DF2 its top was over 0.1 eV lower (about 14% of a typical barrier) in 24, and that much higher in 11. Only 10 of the lower ones were converged saddles that lead to the products, and those were at most 0.5 eV lower.", "As a test of the program alone, VASP made r²SCAN+rVV10 single points on the same structures for 1099 steps of smaller fragments without spin. Its barriers differed from our DFT code's by a mean 0.004 eV (0.6% of their mean size), and by at most 0.03."], "outcome": "The top is a saddle that was converged on DFT's forces, with a negative curvature along its mode. DFT relaxations from its two sides gave the structures before and after it. Those could stop at 0.05 eV/Å, so either may be a shelf and no true minimum.", "top_above_the_reactants_eV": {"rev-vdW-DF2": 1.5, "r²SCAN+rVV10": 1.62, "optB88-vdW": 1.56, "RPBE": 1.63, "range": "0.13 eV, 8% of their mean size (0.12 eV without RPBE)"}, "reaction_energy_eV": {"rev-vdW-DF2": 0.72, "r²SCAN+rVV10": 0.73, "optB88-vdW": 0.79, "RPBE": 0.83, "range": "0.11 eV, 14% of their mean size (0.07 eV without RPBE)", "signs": "agree"}, "rates": {"about": "By transition-state theory, at kT/h over the highest in free energy of the top and the two sides, with no tunnelling, diffusion or count of equivalent paths. Where two fragments meet, a constant is per site, and is to be multiplied by both coverages. The adsorbate's atoms vibrate harmonically on a rigid slab, with imaginary modes and those under 50 cm⁻¹ raised to that, which understates the entropy of what is loosely bound.", "°C": [200, 300, 400], "forward": {"rev-vdW-DF2_zero_point_change_to_the_top_eV": -0.15, "rev-vdW-DF2_prefactor_over_the_top_at_300_°C_per_s": "7.3e+12", "log10_rate_constant_per_s": {"rev-vdW-DF2": [-1.6, 1.0, 2.8], "r²SCAN+rVV10": [-2.8, 0.0, 2.0], "optB88-vdW": [-2.2, 0.5, 2.4], "RPBE": [-3.0, -0.2, 1.8], "range": [1.4, 1.2, 1.0], "range_without_RPBE": [1.2, 1.0, 0.8]}}, "backward": {"rev-vdW-DF2_zero_point_change_to_the_top_eV": -0.1, "rev-vdW-DF2_prefactor_over_the_top_at_300_°C_per_s": "3.6e+12", "log10_rate_constant_per_s": {"rev-vdW-DF2": [5.4, 6.6, 7.5], "r²SCAN+rVV10": [4.2, 5.7, 6.7], "optB88-vdW": [5.5, 6.7, 7.6], "RPBE": [5.1, 6.4, 7.3], "range": [1.3, 1.0, 0.9], "range_without_RPBE": [1.3, 1.0, 0.9]}}}, "in_rev-vdW-DF2": {"apart": {"cyclo[CH(O)CHCHCHCHCH]*": "O to 2 Mo; C to 1 Mo (×3); C to 2 Mo (×3)", "O*": "O to 3 Mo", "OH*": "O to 2 Mo", "cyclo[CCHCH(O)CHCHCH]*": "O to 2 Mo; C to 1 Mo (×3); C to 2 Mo (×2); H to 1 Mo; C to 3 Mo"}, "along_the_path": {"before": {"eV_against_the_top_on_the_structures_mesh": -1.48, "parting_C6–H7_Å": 1.09, "forming_H7–O14_Å": 2.25, "bonded": "O to 2 Mo (×2); C to 1 Mo (×3); C to 2 Mo (×3)"}, "top": {"eV_against_the_top_on_the_structures_mesh": 0.0, "parting_C6–H7_Å": 1.59, "forming_H7–O14_Å": 1.12, "bonded": "O to 2 Mo (×2); C to 1 Mo (×3); C to 3 Mo; C to 2 Mo (×2)"}, "after": {"eV_against_the_top_on_the_structures_mesh": -0.15, "parting_C6–H7_Å": 2.53, "forming_H7–O14_Å": 0.98, "bonded": "O to 2 Mo (×2); C to 1 Mo (×3); C to 3 Mo; C to 2 Mo (×2)"}}, "at_the_top": {"bonds_to_the_slab_Å": {"O1–Mo(s)": [2.07, 2.14], "C2–Mo(s)": [2.55], "C4–Mo(s)": [2.17], "C6–Mo(s)": [2.38, 2.41, 2.59], "C8–Mo(s)": [2.22], "C10–Mo(s)": [2.56, 2.58], "C12–Mo(s)": [2.38, 2.54], "O14–Mo(s)": [2.06, 2.07]}, "own_bonds_Å": {"O1–C2": 1.5, "C2–C4": 1.52, "C4–C6": 1.5, "C6–C8": 1.46, "C8–C10": 1.42, "C2–C12": 1.56, "C10–C12": 1.46}, "bader_charge_e": -2.55, "bader_charges_e": {"O1": -1.04, "C2": 0.38, "C4": -0.24, "C6": -0.53, "C8": -0.17, "C10": -0.18, "C12": -0.3, "O14": -1.13}, "work_function_eV": {"clean": 4.45, "with_it": 4.22}, "d_band_centre_of_the_bonded_atoms_when_clean_eV": -0.18, "largest_move_of_a_slab_atom_Å": 0.16, "wavenumbers_cm-1": "747i 119 150 197 232 243 302 351 381 415 437 453 477 530 539 571 667 692 735 756 800 816 837 880 926 940 1043 1084 1142 1165 1194 1221 1229 1258 1294 1340 1377 2893 2979 2990 3007 3024", "structure_Å": "O1 0.00 0.00 1.63; C2 -1.41 -0.16 2.12; H3 -1.29 -0.37 3.20; C4 -2.13 -1.30 1.40; H5 -1.92 -2.29 1.84; C6 -3.52 -1.13 0.87; H7 -4.48 -2.34 1.25; C8 -4.24 0.05 1.35; H9 -5.32 0.00 1.50; C10 -3.53 1.20 1.79; H11 -4.13 2.00 2.26; C12 -2.09 1.24 1.96; H13 -1.73 1.93 2.73; O14 -5.21 -3.17 1.44; Mo(s) -0.69 1.13 0.04; Mo(s) 1.20 -0.90 0.10; Mo(s) -1.73 -1.33 -0.73; Mo(s) -4.62 -1.85 -1.36; Mo(s) -3.67 0.62 -0.72; Mo(s) -2.62 2.88 0.09; Mo(s) -4.63 -4.59 0.05; Mo(s) -6.73 -2.71 0.13"}}, "run_times": ["a search for a fragment's poses with the learned potential PET-MAD (79 atoms): 1,094 s on 16 vCPUs (Intel Xeon).", "a search for a step's saddles with the learned potential PET-MAD (80 atoms): 574 s on 16 vCPUs (Intel Xeon).", "rev-vdW-DF2 search for a saddle and its ends in our DFT code, with the learned potential PET-MAD choosing the steps (80 atoms): 632 s on 16 vCPUs (AMD EPYC).", "rev-vdW-DF2 relaxation of a slab in our DFT code (66 atoms): 29 s on 16 vCPUs (AMD EPYC).", "rev-vdW-DF2 single point on a slab in our DFT code, with a search for lower electronic states, 3 runs (66 to 80 atoms): 16 to 844 s each on 16 vCPUs (AMD EPYC).", "r²SCAN+rVV10 single point on a slab in our DFT code, with a search for lower electronic states, 2 runs (66 to 80 atoms): 117 to 356 s each on 16 vCPUs (AMD EPYC, Intel Xeon).", "optB88-vdW single point on a slab in our DFT code, with a search for lower electronic states, 2 runs (66 to 80 atoms): 36 to 112 s each on 16 vCPUs (AMD EPYC, Intel Xeon).", "RPBE single point on a slab in our DFT code, with a search for lower electronic states, 2 runs (66 to 80 atoms): 34 to 39 s each on 16 vCPUs (AMD EPYC).", "searches for saddles and their ends with a learned potential, and not DFT (80 atoms): 25 s on one shared H100.", "rev-vdW-DF2 force constants of an adsorbate by finite differences in our DFT code, 3 runs (80 atoms): 914 to 1,203 s each on 16 vCPUs (AMD EPYC, Intel Xeon)."]}